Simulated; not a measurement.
{"formula": "AgCrIrO6", "space_group": "P-31c", "property": "magnetic moments under pressure", "method": {"name": "r²SCAN, from cells of slightly less and more volume with the shape and atoms relaxed, at 0 K", "program": "dft", "known_error": "In our tests of r²SCAN on three strongly magnetic metals, the net moment's fall with pressure was within 12% of the measured one in two of them, but three times too small in YFe₂, and in 29 crystals whose d ln m/d ln V was 1 or more, another meta-GGA found no magnetic order in half, and typically differed by a factor of two in the rest."}, "notes": ["The values leave out spin–orbit coupling.", "The remaining notes are on the crystal's structure and ground state.", "Without a U, r²SCAN can turn an insulating oxide or halide with moments into a metal.", "The magnetic orders were compared without spin–orbit coupling, which is strong on Ir, and can change which is lowest.", "r²SCAN can give a metal moments that are too large, or that the real one lacks, and can choose the wrong order."], "caution": "The crystal's structure or ground state is in some doubt; see the notes after the results.", "values": {"log_moment_slope_with_log_volume": 0.58, "hydrostatic_bulk_modulus_GPa": 88.4}, "structure": {"cell": {"a": 5.069, "c": 9.203}, "sites": [["Ag", "2b", 0, 0, 0], ["Cr", "2c", "1/3", "2/3", 0.25], ["Ir", "2d", "2/3", "1/3", 0.25], ["O", "12i", -0.0052, 0.3726, 0.6375]], "relaxed_in": "r²SCAN", "starting_structure": "a calculated one from the Alexandria database"}, "ground_state": {"method": "r²SCAN", "program": "dft", "energy_above_hull_meV_per_atom": 131, "magnetic_order": "antiferromagnetic"}, "notes_on_the_results": {"notes": ["With 2% less and more volume (steps of 0.02 in ln V), and the shape and atoms relaxed, in the same magnetic order, the pressure changes by +1.92 and −1.61 GPa, which is a bulk modulus of 88.4 GPa. Each 1% of volume changes a by 0.11% and c by 0.77%.", "The integral of the spin density's size, which is 0.43 μB per atom, changes by −1.18% when squeezed and by +1.15% when stretched, so d ln m/d ln V is 0.58.", "The remaining notes are on the crystal's structure and ground state.", "In its magnetic order, a distortion strains the crystal by up to 1.8% and shifts atoms by up to 0.06 Å, which is averaged out in the structure that is given."]}, "run_times": {"this_property": ["r²SCAN relaxation in a fixed cell, 9 runs (36 atoms, 224 k-points, spin-polarised): from 4.2 min (3 steps) to 11 min (6 steps) on 16 vCPUs (Intel Xeon), summing to 69 min."]}}